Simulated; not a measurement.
{"formula": "MgIr6Si4", "space_group": "P-6m2", "property": "Bader charges", "method": {"name": "r²SCAN, with Bader's analysis of the density", "program": "our DFT code", "known_error": "In our tests on over 100 crystals, our DFT code's and VASP's mean charges of an element differed by 0.01 e in the median, and by about 0.3 e at most, in perchlorates, where our DFT code's match a calculation with all the electrons."}, "notes": ["Sites are numbered by element in the order of the structure's list, and are given only where an element's atoms differ by 0.05 e or more.", "A Bader charge is not an oxidation state: in a salt it's usually smaller, and in an alloy it also counts how the atoms share the space.", "Our own script averages the atoms' charges, and gives any maximum of the density on a bond between two like atoms of a non-metal or metalloid to those atoms.", "Electrons between the atoms, as in an electride, count as an atom's unless the density has a maximum there.", "The values leave out spin–orbit coupling."], "structure": {"cell": {"a": 7.015, "c": 3.705}, "sites": [["Mg", "1a", 0, 0, 0], ["Ir", "3j", 0.5339, 0.4661, 0], ["Ir", "3k", 0.1942, 0.8058, 0.5], ["Si", "1c", "1/3", "2/3", 0], ["Si", "3k", 0.806, 0.194, 0.5]], "relaxed_in": "r²SCAN", "starting_structure": "a calculated one from the Alexandria database"}, "values": {"mean_charges_e": {"Mg": 1.68, "Ir": -1.18, "Si": 1.34}, "charges_of_unlike_sites_e": {"Ir1": -0.96, "Ir2": -1.39, "Si1": 1.47, "Si2": 1.3}, "mean_basin_volumes_Å3": {"Mg": 6.0, "Ir": 19.5, "Si": 8.7}}, "ground_state": {"method": "r²SCAN", "program": "our DFT code", "energy_above_hull_meV_per_atom": 9, "magnetic_order": "none"}, "run_times": {"this_property": ["Our DFT code, r²SCAN single point with Bader charges (11 atoms, 637 k-points): 56 s on 4 vCPUs (AMD EPYC)."]}}